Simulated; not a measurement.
{"property": "hyperfine couplings of a paramagnetic defect, as ESR and ENDOR would see them", "host": "monoclinic HfO₂", "formula": "HfO2", "defect": "B on a site of Hf", "symbol": "B_Hf", "charge": 1, "spin_S": "1", "method": "Every coupling is calculated by DFT, and not measured, in the plane-wave PAW program VASP 6.6.1 (a patched build), with the tensors as in Szász, Hornos, Marsman and Gali (Phys. Rev. B 88, 075202). Each is under its method's name: the screened hybrid HSE06; DD-PBE0, an unscreened hybrid with a share of 1/ε∞ = 0.22 of exact exchange (with ε∞ from r²SCAN in our DFT code); the meta-GGA r²SCAN; or the GGA PBEsol. With less exact exchange a trapped carrier tends to spread further. The cell has 144 sites, on r²SCAN's lattice from our DFT code, with the Γ point alone, a cutoff of 400 eV and the PAW files B, Hf_sv and O. The starting structure and the spin came from an earlier search over sites, shapes and spins, in r²SCAN and HSE06 in our DFT code. HSE06 relaxed it at that spin, aiming at forces under 0.05 eV/Å. Each method was then made self-consistent at that one structure and spin, from HSE06's orbitals. The contact term includes VASP's perturbative term for the core's polarisation at B and O, which VASP finds with a GGA's potential in every method. It leaves out the frozen core's polarisation at Hf. No quadrupole coupling is given for Hf, as the field gradient there depends too much on the PAW file or on spin–orbit coupling. No zero-field splitting is given, since this method can't give one for spins on heavier atoms or on separate anions. The calculation is scalar-relativistic, with no spin–orbit coupling, and so has no g shift and no orbital term. It has no vibrations either. Nuclear spins, moments and abundances are from EasySpin's table, after Stone (IAEA INDC(NDS)-0658 and 0650).", "lab_check": "For nuclei other than transition-metal guests' own, the method passed its check against 73 measured couplings of 45 centres: HSE06's median error in a coupling's size was 7%, with 65 within 30%. DD-PBE0's was 7%, r²SCAN's 10% and PBEsol's 19%. HSE06's median error in 16 measured quadrupole couplings' sizes was 8%, and 58 of 71 centres had the point group of their source's model. Signs weren't checked, and many of the measured values were read from abstracts or from others' tables. Another 8 measured centres have no finished calculation.", "known_error": "In tests in HSE06 on a few centres, the largest coupling of the atom with the most spin changed by up to 7% in a cell twice as large (5 centres, in SiC, AlN, Si₃N₄ and HfO₂), by up to 3% with a higher cutoff and finer grids (9 centres), and by under 1% when relaxed further (10). In the first two of those tests, weaker couplings changed by up to 11% and 6%. All of those were at the Γ point. For five more centres in smaller cells of InGaZnO₄, In₂O₃ and ZnO, three of them at a mean-value point, the higher cutoff and finer grids changed none by over 4%. In narrower gaps the spin reaches further, and the errors are larger: for Se⁺ in Si, in PBEsol, 512 sites on a mesh changed the nearest Si's coupling by about 20%, and a weaker one by over a factor of two. Each PAW file was tested on a few small radicals or free ions, against all-electron X2C in PySCF in the same functional, with the coupling's operator by our own code. Each isotope below has VASP's error in a for the worst test with s-like spin, and for the worst with pure p or d spin, whose a comes from polarisation alone, where there was such a test. Those errors are percentages of the all-electron HSE06 value, and a positive one lies on the side away from zero. With p or d spin, much of r²SCAN's and PBEsol's difference from HSE06 in a is this error in the core's treatment, so b and the atoms' spins compare the functionals more fairly. The field gradients weren't tested in that way. Quadrupole couplings of B, Zn, Ga, Ge and In may be somewhat off. Searching 47 defects again, with three times the random moves, found a state that was over 0.1 eV lower at 5 of their 154 stable charges (3%), all in oxides.", "definitions": "Couplings are for H = S·A·I, with the state's whole spin S, and include the sign of the isotope's magnetic moment. The isotropic part a is the contact term. The axial part b is half of the dipolar principal value of largest size, so an axial tensor has a + 2b along its axis and a − b across it. At g = 2, 28.0 MHz splits a line by 1 mT. Vzz is the electric field gradient's principal value of largest size, and η is |Vxx − Vyy|/|Vzz|. In the methods other than HSE06, b and Vzz are from the principal values whose axes lie nearest to HSE06's. An atom's spin is the net spin, in electrons, of all the space that is nearer to it than to any other atom, so a vacancy's is shared among its neighbours. The parts by angular momentum are those within its PAW sphere, which misses much of a diffuse orbital and can take in some of a neighbour's. Places are in Å from the defect's middle. They and the axes are in the Cartesian frame of the primitive cell below. A small v is a vacancy.", "notes": ["The search met a lower state, at this charge or another, in which the host had rearranged further or another defect had formed. That state wasn't taken as a start.", "Another state, with Sz = 0, was relaxed too, and in HSE06 lies 0.26 eV above this one. That one has opposed spins, and so is a mixture of spin states, whose own energies usually lie further apart."], "structure_in_HSE06": {"in_words": "One B lies between the sites, with 3 O at 1.36 to 1.40 Å and 1 Hf at 2.55 Å. A 7-fold site of Hf is empty, 1.28 Å from the B.", "atoms_as_element_x_y_z_spin": ["B 0.59 -0.21 0.14 0.00", "O 0.65 -1.18 -0.82 0.00", "O 1.17 1.03 0.07 0.00", "O 0.24 -0.55 1.45 0.02", "O -2.30 -0.93 0.93 0.85", "O -1.45 1.77 -1.67 0.66", "O -1.79 -0.96 -1.88 0.04", "O -1.82 1.88 1.15 0.03", "Hf 1.94 0.67 2.11 0.00", "O 2.98 -0.93 0.84 0.00", "Hf 2.37 -2.43 -0.57 0.00", "O -3.47 2.13 -2.44 0.31"]}, "spin_on_all_atoms_by_element": {"HSE06": {"B": 0.0, "Hf": -0.06, "O": 2.06}, "DD-PBE0": {"B": 0.0, "Hf": -0.05, "O": 2.05}, "r²SCAN": {"B": 0.0, "Hf": -0.06, "O": 2.06}, "PBEsol": {"B": 0.0, "Hf": -0.05, "O": 2.05}}, "isotopes": {"¹¹B": {"I": "3/2", "γ/2π_MHz/T": 13.663, "Q_barn": 0.04059, "natural_abundance_percent": 80.1, "tests_on_radicals": {"with s-like spin": {"all_electron_a_in_HSE06_MHz": 375, "VASP's_error_percent": {"HSE06": 1, "r²SCAN": 2, "PBEsol": 4}}, "with pure p spin": {"all_electron_a_in_HSE06_MHz": -22.0, "VASP's_error_percent": {"HSE06": 99, "r²SCAN": -81, "PBEsol": 5}}, "VASP's_error_in_b_in_HSE06_percent": 2}}, "¹⁷O": {"I": "5/2", "γ/2π_MHz/T": -5.774, "Q_barn": -0.0256, "natural_abundance_percent": 0.038, "tests_on_radicals": {"with s-like spin": {"all_electron_a_in_HSE06_MHz": -275, "VASP's_error_percent": {"HSE06": 3, "r²SCAN": 15, "PBEsol": 6}}, "with pure p spin": {"all_electron_a_in_HSE06_MHz": -58.8, "VASP's_error_percent": {"HSE06": 5, "r²SCAN": 69, "PBEsol": 19}}, "VASP's_error_in_b_in_HSE06_percent": 2}}, "¹⁷⁷Hf": {"I": "7/2", "γ/2π_MHz/T": 1.728, "Q_barn": 3.37, "natural_abundance_percent": 18.6, "tests_on_radicals": {"with pure d spin": "none", "with s-like spin": {"all_electron_a_in_HSE06_MHz": 511, "VASP's_error_percent": {"HSE06": 10, "r²SCAN": 10, "PBEsol": 12}}, "VASP's_error_in_b_in_HSE06_percent": -7}}}, "about_the_shells": "No symmetry was imposed on the runs. The approximate point group has those of the crystal's operations that keep the nearby atoms within 0.07 Å (0.2 Å in a flexible network, if its bonds match), and the main spins and their couplings within 15%, in HSE06 or on a mesh if one was run. Spins and tensors are averaged over it, since the supercell and its k-point often have less symmetry than the defect. Where they split like nuclei by more than that, the group found is too low. A shell is the nuclei of one element that lie about as far from the defect's middle and whose principal values match within about 5% of the largest, by symmetry or by chance. Its values are their mean, and its place, neighbours and axis are those of one of them. Only the defect's own atoms, those with the most spin and the most strongly coupled are given, and none that lies nearly as close to the defect's image in the next cell. The values are for one frozen structure, whose spin can be gathered on fewer atoms than ESR finds. A real centre that hops or tunnels between like distortions shows their average, and one on another of the host's sites may differ.", "approximate_point_group": "C1", "shells": [{"nucleus": "¹¹B", "count": 1, "role": "the defect's own", "place_Å": "0.59 -0.21 0.14", "from_the_nearest_atom_with_the_most_spin_Å": 3.08, "neighbours": "3 O at 1.36 to 1.40 Å and 1 Hf at 2.55 Å", "spin_on_each_atom": {"HSE06": -0.001, "DD-PBE0": -0.001, "r²SCAN": -0.001, "PBEsol": -0.001}, "spin_in_its_sphere_in_HSE06": {"p": -0.001}, "isotropic_a_MHz": {"HSE06": -0.18, "DD-PBE0": -0.17, "r²SCAN": -0.23, "PBEsol": -0.25}, "core's_part_of_a_in_HSE06_MHz": 0.06, "axial_b_MHz": {"HSE06": -0.33, "DD-PBE0": -0.32, "r²SCAN": -0.29, "PBEsol": -0.22}, "principal_values_in_HSE06_MHz": [-0.83, 0.43, -0.13], "quadrupole_coupling_eQVzz/h_MHz": {"HSE06": 3.45, "DD-PBE0": 3.43, "r²SCAN": 3.44, "PBEsol": 3.13}, "η_in_HSE06": 0.17}, {"nucleus": "¹⁷O", "count": 1, "role": "the one with the most spin in HSE06", "place_Å": "-2.30 -0.93 0.93", "neighbours": "3 Hf at 2.21 to 2.28 Å and 2 O at 2.51 to 2.53 Å", "spin_on_each_atom": {"HSE06": 0.848, "DD-PBE0": 0.832, "r²SCAN": 0.744, "PBEsol": 0.557}, "spin_in_its_sphere_in_HSE06": {"s": 0.012, "p": 0.676}, "isotropic_a_MHz": {"HSE06": -24.7, "DD-PBE0": -23.4, "r²SCAN": -45.8, "PBEsol": -11.9}, "core's_part_of_a_in_HSE06_MHz": 53.3, "axial_b_MHz": {"HSE06": -62.7, "DD-PBE0": -61.7, "r²SCAN": -55.9, "PBEsol": -40.7}, "principal_values_in_HSE06_MHz": [-150, 38.2, 37.6], "axis_of_b_in_HSE06": "0.65 0.52 -0.55", "quadrupole_coupling_eQVzz/h_MHz": {"HSE06": -14.4, "DD-PBE0": -14.2, "r²SCAN": -12.5, "PBEsol": -8.41}, "η_in_HSE06": 0.07}, {"nucleus": "¹⁷O", "count": 1, "place_Å": "-1.45 1.77 -1.67", "from_the_nearest_atom_with_the_most_spin_Å": 3.84, "neighbours": "3 Hf at 2.11 to 2.24 Å and 1 O at 2.19 Å", "spin_on_each_atom": {"HSE06": 0.663, "DD-PBE0": 0.653, "r²SCAN": 0.619, "PBEsol": 0.543}, "spin_in_its_sphere_in_HSE06": {"s": 0.01, "p": 0.554}, "isotropic_a_MHz": {"HSE06": -19.2, "DD-PBE0": -17.7, "r²SCAN": -37.5, "PBEsol": -10.6}, "core's_part_of_a_in_HSE06_MHz": 44.9, "axial_b_MHz": {"HSE06": -52.1, "DD-PBE0": -51.4, "r²SCAN": -48.8, "PBEsol": -41.1}, "principal_values_in_HSE06_MHz": [-123, 33.1, 32.7], "axis_of_b_in_HSE06": "0.76 -0.39 0.51", "quadrupole_coupling_eQVzz/h_MHz": {"HSE06": -10.8, "DD-PBE0": -10.6, "r²SCAN": -9.75, "PBEsol": -7.84}, "η_in_HSE06": 0.09}, {"nucleus": "¹⁷O", "count": 1, "place_Å": "-3.47 2.13 -2.44", "from_the_nearest_atom_with_the_most_spin_Å": 4.69, "neighbours": "3 Hf at 2.08 to 2.18 Å and 1 O at 2.19 Å", "spin_on_each_atom": {"HSE06": 0.31, "DD-PBE0": 0.314, "r²SCAN": 0.314, "PBEsol": 0.318}, "spin_in_its_sphere_in_HSE06": {"s": 0.009, "p": 0.267}, "isotropic_a_MHz": {"HSE06": -28.4, "DD-PBE0": -27.2, "r²SCAN": -34.2, "PBEsol": -19.7}, "core's_part_of_a_in_HSE06_MHz": 21.6, "axial_b_MHz": {"HSE06": -25.3, "DD-PBE0": -25.5, "r²SCAN": -25.4, "PBEsol": -24.5}, "principal_values_in_HSE06_MHz": [-78.9, -3.39, -2.82], "axis_of_b_in_HSE06": "0.96 0.15 0.25", "quadrupole_coupling_eQVzz/h_MHz": {"HSE06": -5.52, "DD-PBE0": -5.58, "r²SCAN": -5.4, "PBEsol": -5.24}, "η_in_HSE06": 0.42}, {"nucleus": "¹⁷⁷Hf", "count": 1, "place_Å": "-5.26 3.26 -2.73", "from_the_nearest_atom_with_the_most_spin_Å": 6.3, "neighbours": "7 O at 2.03 to 2.25 Å", "spin_on_each_atom": {"HSE06": 0.009, "DD-PBE0": 0.009, "r²SCAN": 0.008, "PBEsol": 0.009}, "spin_in_its_sphere_in_HSE06": {"s": 0.001, "p": 0.003, "d": 0.005}, "isotropic_a_MHz": {"HSE06": 15.6, "DD-PBE0": 15.7, "r²SCAN": 14.7, "PBEsol": 12.8}, "axial_b_MHz": {"HSE06": 2.46, "DD-PBE0": 2.52, "r²SCAN": 2.6, "PBEsol": 2.92}, "principal_values_in_HSE06_MHz": [20.5, 13.2, 13.0], "axis_of_b_in_HSE06": "0.80 -0.59 0.15"}, {"nucleus": "¹⁷⁷Hf", "count": 1, "place_Å": "-2.83 2.81 -0.46", "from_the_nearest_atom_with_the_most_spin_Å": 4.03, "neighbours": "7 O at 2.02 to 2.34 Å", "spin_on_each_atom": {"HSE06": -0.015, "DD-PBE0": -0.014, "r²SCAN": -0.014, "PBEsol": -0.01}, "spin_in_its_sphere_in_HSE06": {"s": -0.001, "d": -0.014}, "isotropic_a_MHz": {"HSE06": -17.0, "DD-PBE0": -16.5, "r²SCAN": -15.1, "PBEsol": -12.5}, "axial_b_MHz": {"HSE06": 0.5, "DD-PBE0": 0.52, "r²SCAN": 0.6, "PBEsol": 0.94}, "principal_values_in_HSE06_MHz": [-17.9, -17.1, -16.0]}, {"nucleus": "¹⁷⁷Hf", "count": 1, "place_Å": "-2.36 0.54 -3.21", "from_the_nearest_atom_with_the_most_spin_Å": 4.39, "neighbours": "7 O at 2.03 to 2.20 Å", "spin_on_each_atom": {"HSE06": -0.014, "DD-PBE0": -0.013, "r²SCAN": -0.013, "PBEsol": -0.011}, "spin_in_its_sphere_in_HSE06": {"s": -0.001, "p": -0.001, "d": -0.013}, "isotropic_a_MHz": {"HSE06": -11.9, "DD-PBE0": -11.6, "r²SCAN": -11.7, "PBEsol": -10.4}, "axial_b_MHz": {"HSE06": -0.37, "DD-PBE0": -0.37, "r²SCAN": -0.36, "PBEsol": -0.33}, "principal_values_in_HSE06_MHz": [-12.7, -11.9, -11.2]}, {"nucleus": "¹⁷O", "count": 1, "place_Å": "-1.79 -0.96 -1.88", "from_the_nearest_atom_with_the_most_spin_Å": 2.85, "neighbours": "3 Hf at 2.07 to 2.12 Å", "spin_on_each_atom": {"HSE06": 0.041, "DD-PBE0": 0.046, "r²SCAN": 0.075, "PBEsol": 0.104}, "spin_in_its_sphere_in_HSE06": {"s": 0.002, "p": 0.038}, "isotropic_a_MHz": {"HSE06": -5.16, "DD-PBE0": -5.21, "r²SCAN": -8.05, "PBEsol": -5.72}, "core's_part_of_a_in_HSE06_MHz": 3.1, "axial_b_MHz": {"HSE06": -3.13, "DD-PBE0": -3.45, "r²SCAN": -5.51, "PBEsol": -7.24}, "principal_values_in_HSE06_MHz": [-11.4, -2.78, -1.29], "axis_of_b_in_HSE06": "0.16 0.40 0.90", "quadrupole_coupling_eQVzz/h_MHz": {"HSE06": 1.39, "DD-PBE0": 1.29, "r²SCAN": 0.74, "PBEsol": 0.04}, "η_in_HSE06": 0.55}], "agreement_between_methods": {"about": "Each is against HSE06. The overlap is 1 − Σ|s − s′|/Σ(|s| + |s′|) over all atoms, and is 1 where their spins are the same. The counts and the mean are over the shells above that have a principal value of 5 MHz or more in HSE06, and the mean is of the changes' sizes, in the principal value whose axis lies nearest to that of HSE06's largest. DD-PBE0 has nearly HSE06's share of exact exchange in this host, so their agreement is little test.", "DD-PBE0": {"overlap_of_the_atoms'_spins": 0.99, "shells_with_the_same_sign_of_a": "7 of 7", "same_strongest_shell": true, "mean_change_in_the_largest_principal_value_percent": 3}, "r²SCAN": {"overlap_of_the_atoms'_spins": 0.93, "shells_with_the_same_sign_of_a": "7 of 7", "same_strongest_shell": true, "mean_change_in_the_largest_principal_value_percent": 15}, "PBEsol": {"overlap_of_the_atoms'_spins": 0.8, "shells_with_the_same_sign_of_a": "7 of 7", "same_strongest_shell": true, "mean_change_in_the_largest_principal_value_percent": 28}}, "host_crystal": {"space_group": "P2_1/c", "primitive_cell_Å": ["5.1136 0.0000 -0.0068", "0.0000 5.1816 0.0000", "-0.8647 0.0000 5.2237"], "supercell_matrix": [[-1, 2, -1], [1, 2, 1], [2, -1, -1]], "nearest_image_Å": 12.4}, "run_times": ["a rough start in PBEsol or PBEsol+U, an HSE06 relaxation, and the couplings in HSE06 and then in the three other methods, in VASP (144 atoms): 10,862 s on 16 vCPUs (AMD EPYC).", "a rough start in PBEsol or PBEsol+U and an HSE06 relaxation of the other state, in VASP (144 atoms): 5,539 s on 16 vCPUs (AMD EPYC)."]}